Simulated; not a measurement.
{"formula": "CoMn2S4", "space_group": "Fd-3m", "property": "magnetic ground state among collinear orders", "method": {"name": "r²SCAN", "program": "dft", "known_error": "On metals of V to Ni other than oxides and halides in our tests, it told rightly whether a magnet has a net moment or is an antiferromagnet in 82 of 96, made strong magnets' net moments 14% too large on average, and gave moments to 13 of 22 that have no magnetic order. Its competing phases and elements may have used any of our builds. Put on one zero, their energies agreed within 0.13 meV per atom in nine of ten, but about one magnetic run in fifty ended in another state."}, "notes": ["The moments are spins alone, and a site's is that within a sphere whose radius is about 0.4 of its atom's shortest bond.", "The polarisation is averaged over about 0.1 eV.", "Without a U, r²SCAN can turn an insulating sulfide or selenide with moments into a metal, as r²SCAN did GaV₄S₈ in our tests, though most such metals had no gap in HSE06 either.", "r²SCAN can give a metal moments that are too large, or that the real one lacks, and can choose the wrong order."], "caution": "Some of these results are doubtful; see the notes after them.", "structure": {"origin_choice": 2, "cell": {"a": 9.902}, "sites": [["Co", "8a", 0.125, 0.125, 0.125], ["Mn", "16d", 0.5, 0.5, 0.5], ["S", "32e", 0.2545, 0.2545, 0.2545]], "relaxed_in": "r²SCAN", "starting_structure": "a calculated one, made by putting other elements into a structure from the Materials Project or the Crystallography Open Database and relaxing it with the learned potential PET-OMat"}, "values": {"magnetic_order": "ferrimagnetic", "kind_of_order_is_decided_in_this_method": true, "net_moment_μB_per_formula_unit": 5.0, "magnetisation_T": 0.48, "site_moments_μB": {"Co": -2.17, "Mn": 3.71, "S": -0.12}, "spin_polarisation_at_fermi_level_percent": 100, "whole_band_gap_of_the_insulating_spin_eV": 0.68, "list_of_orders": [{"order": "the ground state's order (spins opposed in none of the Mn–Mn pairs at 3.50 Å, all of the Co–Mn pairs at 4.10 Å and none of the Co–Co pairs at 4.29 Å)", "energy_meV_per_magnetic_atom": 0}, {"order": "spins opposed in half of the Mn–Mn pairs at 3.50 Å, 3/4 of the Co–Mn pairs at 4.10 Å and none of the Co–Co pairs at 4.29 Å", "energy_meV_per_magnetic_atom": 84}, {"order": "spins opposed in none of the Mn–Mn pairs at 3.50 Å, half of the Co–Mn pairs at 4.10 Å and all of the Co–Co pairs at 4.29 Å", "energy_meV_per_magnetic_atom": 135}]}, "ground_state": {"method": "r²SCAN", "program": "dft", "energy_above_hull_meV_per_atom": 4}, "notes_on_the_results": {"notes": ["By their coarse meshes of k-points, the list's energies can be several meV off.", "Learned potentials relaxed some other structures of this formula and put them higher, and DFT didn't calculate them, so one may still be lower.", "Spins are parallel out to 3.50 Å, and opposed in all of the Co–Mn pairs at 4.10 Å and in none of the Co–Co pairs at 4.29 Å.", "This is the lowest state found from ten collinear starts. The list's distances and energies, per Co or Mn atom, are from rougher runs with fewer k-points, on the structure relaxed from parallel spins. Some spins of a parallel start turned over by themselves, so there is no relaxed parallel state to compare with. The list leaves out further states, from +145 up.", "It is a half-metal, with its gap in the minority spin."]}}